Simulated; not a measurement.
{"formula": "Ir2Pt", "space_group": "P-3m1", "property": "Mössbauer parameters", "of": {"nucleus": "193Ir"}, "method": {"name": "r²SCAN", "program": "dft", "known_error": "These runs use's own PAW data, which differ from the ground state's."}, "notes": ["Spin–orbit coupling is left out, which can move the gradients at and beside Ir and Pt. In our tests it moved some heavy elements' by next to nothing, and Bi's in Bi₂Se₃ by over half."], "structure": {"cell": {"a": 2.743, "c": 6.708}, "sites": [["Ir", "2d", "1/3", "2/3", 0.3403], ["Pt", "1a", 0, 0, 0]], "relaxed_in": "r²SCAN", "starting_structure": "a calculated one from the Alexandria database"}, "values": {"sites": {"Ir": {"isomer_shift_mm_per_s": -0.11, "quadrupole_splitting_mm_per_s": 0.34, "Vzz_1e21_V_per_m2": 2.18, "asymmetry": 0, "Vzz_axis": "along c"}}}, "ground_state": {"method": "r²SCAN", "program": "dft", "energy_above_hull_meV_per_atom": 47, "magnetic_order": "none"}, "notes_on_the_results": {"notes": ["The parameters are for atoms at rest. Velocities are for the γ ray of 73 keV. The splitting has the sign of eQVzz, for the ground level's tabulated quadrupole moment Q of +751 mb (Stone, IAEA, INDC(NDS)-0833, 2021).", "At Ir, a coarser mesh of k-points changes the quadrupole splitting by 0.04 mm/s.", "By Löwdin's projections in the DFT code, Ir's d orbitals hold 7.86 electrons, and dxy + dx²−y² − (dxz + dyz)/2 − dz² is +0.02, with z along the axis of Vzz. These counts move charge from anions to cations, so they compare only between sites with like neighbours, and to about 0.03 electron. A positive imbalance makes Vzz more positive, but uneven p orbitals, which aren't counted, often outweigh it.", "The isomer shift is against Ir metal, from the density at the nucleus by a straight line that is fitted to the measured shifts of 7 sites. So few sites make the known error itself unsure, and five of them are complex ions, which we calculated in salts of our own choice."]}, "run_times": {"this_property": ["r²SCAN single point with electric field gradients (3 atoms, 24,696 k-points): 2.5 min on 4 vCPUs (Intel Xeon).", "r²SCAN single point with electric field gradients on a coarser k-mesh as a check (3 atoms, 9,000 k-points): 29 s on 4 vCPUs (Intel Xeon).", "r²SCAN single point (3 atoms, 4,608 k-points): 18 s on 4 vCPUs (AMD EPYC).", "Together these used 13 vCPU-minutes."]}}